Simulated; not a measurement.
{"subject": "A step of wet etching: the Si–Br bond of SiH₂(SiH₃)–Br, attacked in water by HF₂⁻, with 3 further water molecules", "context": "The cluster is a free molecule that stands for one site of silicon after a halogen's etch, with no lattice to hold it. The etchant is met in buffered and dilute HF. Clusters and etchants are crossed systematically, so this needn't be a workable etch, and one step's rate isn't a film's etch rate.", "cluster_smiles": "[SiH3][SiH2:1][Br:2]", "etchant_smiles": "[F-:3].F", "numbered_atoms": "1 is the centre, 2 leaves it, and 3 or an atom like it attacks. Protons on N, O, S and halogens are free to move, so the names are of the starting forms.", "total_charge": -1, "method": {"search": "A learned potential (OrbMol-v2), with a correction for the solvent that we fitted to DFT, searched at random for the complexes, intermediates and saddles, with protons passing directly or by way of the other molecules. It kept only paths on which the named etchant breaks the named bond, though a water may bind the centre too, and which leave the cluster's other bonds whole. So an attack by another of the molecules, on another bond or on a capping group may be faster. Most of that search ran on a quicker network that we taught to copy the potential, which then refined the lowest. All structures are closed shells, so no path by way of radicals, or of the solid's own electrons and holes, was searched.", "structures_and_vibrations": "B3LYP-D4 in PySCF, in a C-PCM continuum of water with SMD's radii (but at least 2 Å for metals), then converged the lowest candidates, followed each saddle downhill to both its ends by relaxations in short steps, and gave the vibrations, by differences of its forces. Its basis is def2-SVP on H to F, and def2-TZVP on heavier atoms without the main groups' f functions, with diffuse functions on N, chalcogens and halogens. Every structure, vibration and energy here is from DFT or beyond. ", "energies": "Final energies are single points by PySCF, in the def2-TZVPD basis with density fitting, in SMD's continuum of water at 25 °C, with SMD18's radii for Br and I and at least 2 Å for each metal. Elements past Kr have def2's scalar-relativistic core potentials, and there is no other relativity, no spin–orbit coupling and no counterpoise correction. The second continuum is C-PCM, with 1.2 times the van der Waals radii (1.32 Å for H, and at least 2.4 Å for metals) and no surface tensions. The values in a vacuum are on the same structures. There most ions with two or more negative charges don't bind their last electrons, which only the basis holds in. CCSD(T) is a composite estimate of its basis limit in a vacuum, with ωB97M-V's solvation energy added: Hartree–Fock in quadruple zeta, MP2's correlation extrapolated from triple and quadruple zeta (both by PySCF), and Psi4's DLPNO-CCSD(T) less its local MP2 in triple zeta, with its normal cut-offs, but for a tight one on pairs and looser ones on triples. The bases are jun-cc-pV(n+d)Z for H, B to F and Al to Cl, cc-pwCVnZ for the d block, and aug-cc-pwCVnZ less its highest diffuse shell for the heavier p block, with core potentials from Cu on. The d block's outer cores and the heavier p block's d shells are correlated, and other cores are frozen. On 14 small reactions of ours, the local approximation was 0.014 eV (0.6% of their mean size) from canonical CCSD(T) on average, and at most 0.04 eV (3%), and bound every complex a little too weakly.", "charges_and_bond_orders": "Charges, Wiberg's bond orders (both in intrinsic atomic orbitals) and frontier levels are ωB97M-V's in SMD. Atoms are numbered by their lines in that point's own structure, and angles are in degrees.", "free_energies": "A free energy adds to each method's energy the zero-point and thermal terms of a rigid rotor and harmonic oscillator, with Grimme's free-rotor entropy for soft modes, at 1 mol/L. Each state is the lowest arrangement that was found for it, with no symmetry number or entropy of conformers, so values are for one bond. Changes of conformer and of hydrogen bonds, the moves of protons away from an intermediate's centre or within the reactants' and products' complexes, and a metal's uptake of water are all taken to be fast.", "barriers_and_rates": "The barrier is the largest rise in free energy along the path, from the separate reactants, their complex, or any intermediate that is reached before that rise's top. B3LYP-D4, with estimated thermal terms, judges which minima off the path are so reached. But where such a minimum seemed deep enough to raise the barrier, and its way in lay within about 30 kJ/mol of that top, ωB97M-V at 25 °C settles it for all methods. Every method's barrier is along the path that is lowest by ωB97M-V, which needn't be its own lowest. Rates are Eyring's, with no tunnelling or recrossing. The continuum is that of pure water at 25 °C at every temperature, which is a rough stand-in for a hot or concentrated bath, and its own entropy is counted in the energy. Bringing molecules together costs a gas's entropy here, so a barrier from the separate reactants probably grows too fast with temperature, by roughly 15 kJ/mol in 100 K, and these rates give no reliable activation energy."}, "known_errors": "These calculations missed their check against measurements, in every method. On 31 measured rates of molecules in water, ωB97M-V's barriers are 13 kJ/mol (17%) off on average, which is over a hundredfold in rate. It orders 49 of 53 clearly different pairs of molecules' rates rightly, but its differences are about as far off as the measured ones are large. Against 19 etch rates of Si, Ge and their compounds, each taken as one site's barrier, it's 27 kJ/mol (30%) off, and orders only 16 of 21 clear pairs rightly, so it doesn't predict selectivities. Its 22 activation energies are 30 kJ/mol (51%) too low on average. No molecule tested an oxidation, fluoride's attack on Si, or any bond of Si or Ge but Si–O, and nothing tested HfO₂, ZrO₂, a low-k film or any III–V compound but AlN. In our own tests, three new searches in place of the one, with an earlier and less thorough way of following them up, moved 102 barriers by 4 kJ/mol (6%) on average, 13 of them by over 10, and by at most 26. Converging and vibrating the structures again in a triple-zeta basis on every atom moved 21 smaller cases' barriers by 1.2 kJ/mol (1.4%) on average, and by at most 4. The forces leave out the grid's response. Adding it, on a finer grid, moved 34 structures' free energies by 0.3 kJ/mol on average (0.4% of a typical barrier), and by at most 3.", "separate_reactants": {"about": "The zero of every level is the cluster alone at 1 mol/L, and the etchant together with its waters at 1 mol/L, each in the continuum. The etchant's waters are arranged as in a further search, for forms with fewer hydrogen bonds, whose softer vibrations lower the free energy. ", "cluster": {"centre": "Si2", "centre's_charge": 0.54, "centre's_neighbours": [{"atoms": "Si2–Br3", "group": "Br, which leaves", "length_ang": 2.28, "bond_order": 0.89, "charge": -0.33, "hydrogen_bonds_accepted": 0}, {"atoms": "Si2–Si1", "group": "SiH₃", "length_ang": 2.344, "bond_order": 0.98, "charge": 0.41, "angle_from_the_leaving_atom": 107}, {"atoms": "Si2–H7", "group": "H", "length_ang": 1.482, "bond_order": 0.94, "charge": -0.12, "angle_from_the_leaving_atom": 106}, {"atoms": "Si2–H8", "group": "H", "length_ang": 1.481, "bond_order": 0.94, "charge": -0.12, "angle_from_the_leaving_atom": 106}], "highest_filled_eV": -9.959, "lowest_empty_eV": 0.653}, "etchant_with_its_waters": {"molecules": "HF₂⁻ + 3 H₂O", "highest_filled_eV": -11.33, "imaginary_modes_counted_as_real_per_cm": ["52i"]}}, "mechanism": "associative: the centre takes a new group, and the bond breaks afterwards", "lowest_path_found": [{"point": "held point 1", "what": "No lower saddle was found for this part, in which Si2–F5 forms. In its place this is the structure relaxed with Si2–F5 held apart, from which DFT falls to the bonded side when it's let go.", "force_left_on_that_bond_eV_per_ang": 0.07, "free_energy_at_25_C_kJ_per_mol": {"ωB97M-V": 35.6, "PBE0-D3(BJ)": 37.1, "r²SCAN-D4": 32.5, "LC-ωPBE-D3(BJ)": 38.5, "CCSD(T)": 39.5, "ωB97M-V in C-PCM": 38.4}, "energy_without_thermal_terms_by_ωB97M-V_kJ_per_mol": -25.6, "centre": "Si2", "centre's_charge": 0.53, "centre's_neighbours": [{"atoms": "Si2–Br3", "group": "Br, which leaves", "length_ang": 2.293, "bond_order": 0.87, "charge": -0.34, "hydrogen_bonds_accepted": 0}, {"atoms": "Si2–Si1", "group": "SiH₃", "length_ang": 2.344, "bond_order": 0.99, "charge": 0.4, "angle_from_the_leaving_atom": 105}, {"atoms": "Si2–F5", "group": "F", "length_ang": 3.278, "bond_order": 0, "charge": -0.63, "hydrogen_bonds_accepted": 3, "angle_from_the_leaving_atom": 171}, {"atoms": "Si2–H12", "group": "H", "length_ang": 1.478, "bond_order": 0.94, "charge": -0.12, "angle_from_the_leaving_atom": 105}, {"atoms": "Si2–H13", "group": "H", "length_ang": 1.478, "bond_order": 0.94, "charge": -0.12, "angle_from_the_leaving_atom": 105}]}, {"point": "intermediate 1", "what": "an adduct", "molecules": "Si₂H₅BrF⁻ + HF + 3 H₂O", "free_energy_at_25_C_kJ_per_mol": {"ωB97M-V": -19.6, "PBE0-D3(BJ)": -13.7, "r²SCAN-D4": -16.3, "LC-ωPBE-D3(BJ)": -8.5, "CCSD(T)": -12.9, "ωB97M-V in C-PCM": -27.6}, "energy_without_thermal_terms_by_ωB97M-V_kJ_per_mol": -90.5, "centre": "Si2", "centre's_charge": 0.81, "centre's_neighbours": [{"atoms": "Si2–Br3", "group": "Br, which leaves", "length_ang": 2.973, "bond_order": 0.25, "charge": -0.73, "hydrogen_bonds_accepted": 1}, {"atoms": "Si2–Si1", "group": "SiH₃", "length_ang": 2.341, "bond_order": 0.98, "charge": 0.36, "angle_from_the_leaving_atom": 79}, {"atoms": "Si2–F5", "group": "F", "length_ang": 1.701, "bond_order": 0.49, "charge": -0.61, "hydrogen_bonds_accepted": 1, "angle_from_the_leaving_atom": 179}, {"atoms": "Si2–H12", "group": "H", "length_ang": 1.474, "bond_order": 0.93, "charge": -0.16, "angle_from_the_leaving_atom": 79}, {"atoms": "Si2–H13", "group": "H", "length_ang": 1.475, "bond_order": 0.93, "charge": -0.15, "angle_from_the_leaving_atom": 80}]}, {"point": "saddle 1", "what": "Between the two ends of its descents, Si2–O7 forms and Si2–Br3 breaks.", "unstable_mode_per_cm": "70i", "that_mode_mostly_changes": ["Si2–O7"], "free_energy_at_25_C_kJ_per_mol": {"ωB97M-V": -0.3, "PBE0-D3(BJ)": 11.7, "r²SCAN-D4": 4.7, "LC-ωPBE-D3(BJ)": 13.2, "CCSD(T)": 7.3, "ωB97M-V in C-PCM": -14.7}, "energy_without_thermal_terms_by_ωB97M-V_kJ_per_mol": -70.1, "centre": "Si2", "centre's_charge": 0.88, "centre's_neighbours": [{"atoms": "Si2–Br3", "group": "Br, which leaves", "length_ang": 4.103, "bond_order": 0, "charge": -0.89, "hydrogen_bonds_accepted": 1}, {"atoms": "Si2–Si1", "group": "SiH₃", "length_ang": 2.352, "bond_order": 0.98, "charge": 0.36, "angle_from_the_leaving_atom": 65}, {"atoms": "Si2–F5", "group": "F", "length_ang": 1.666, "bond_order": 0.56, "charge": -0.59, "hydrogen_bonds_accepted": 1, "angle_from_the_leaving_atom": 144}, {"atoms": "Si2–O7", "group": "OH₂", "length_ang": 3.275, "bond_order": 0.04, "charge": -0.85, "hydrogen_bonds_accepted": 0, "angle_from_the_leaving_atom": 52}, {"atoms": "Si2–H12", "group": "H", "length_ang": 1.477, "bond_order": 0.93, "charge": -0.15, "angle_from_the_leaving_atom": 112}, {"atoms": "Si2–H13", "group": "H", "length_ang": 1.477, "bond_order": 0.93, "charge": -0.14, "angle_from_the_leaving_atom": 59}]}, {"point": "the products' complex", "molecules": "Si₂H₅F + Br⁻ + HF + 3 H₂O", "free_energy_at_25_C_kJ_per_mol": {"ωB97M-V": -32.2, "PBE0-D3(BJ)": -27.5, "r²SCAN-D4": -31.2, "LC-ωPBE-D3(BJ)": -23.0, "CCSD(T)": -25.2, "ωB97M-V in C-PCM": -47.2}, "energy_without_thermal_terms_by_ωB97M-V_kJ_per_mol": -101.4, "centre": "Si2", "centre's_charge": 0.86, "centre's_neighbours": [{"atoms": "Si2–Br3", "group": "Br, which leaves", "length_ang": 3.21, "bond_order": 0.15, "charge": -0.72, "hydrogen_bonds_accepted": 2}, {"atoms": "Si2–Si1", "group": "SiH₃", "length_ang": 2.347, "bond_order": 0.98, "charge": 0.36}, {"atoms": "Si2–F4", "group": "F", "length_ang": 1.663, "bond_order": 0.55, "charge": -0.62, "hydrogen_bonds_accepted": 0}, {"atoms": "Si2–H12", "group": "H", "length_ang": 1.478, "bond_order": 0.92, "charge": -0.16}, {"atoms": "Si2–H13", "group": "H", "length_ang": 1.476, "bond_order": 0.92, "charge": -0.16}]}], "barrier": {"at_25_C_kJ_per_mol": {"ωB97M-V": 35.6, "PBE0-D3(BJ)": 37.1, "r²SCAN-D4": 32.5, "LC-ωPBE-D3(BJ)": 38.5, "CCSD(T)": 39.5, "ωB97M-V in C-PCM": 38.4}, "range_over_the_methods_kJ_per_mol": 7.0, "that_range_as_percent_of_ωB97M-V's_barrier": 20, "by_ωB97M-V_it_runs": "from the separate reactants to held point 1", "its_parts_by_ωB97M-V_kJ_per_mol": {"energy_in_a_vacuum": -59.0, "the_continuum": 33.4, "zero_point_energy": 6.4, "thermal_enthalpy": -1.2, "minus_T_times_entropy": 56.2}, "the_same_rise_by_the_structures'_B3LYP-D4_kJ_per_mol": 42.4}, "rates": [{"celsius": 25, "barrier_by_ωB97M-V_kJ_per_mol": 35.6, "log10_of_the_rate_per_second_with_1_mol_per_L_of_etchant": {"ωB97M-V": 6.6, "PBE0-D3(BJ)": 6.3, "r²SCAN-D4": 7.1, "LC-ωPBE-D3(BJ)": 6.1, "CCSD(T)": 5.9, "ωB97M-V in C-PCM": 6.1}, "log10_of_the_dilute_rate_constant_from_the_separate_reactants_by_ωB97M-V_L_per_mol_s": 6.6}, {"celsius": 80, "barrier_by_ωB97M-V_kJ_per_mol": 46.0, "log10_of_the_rate_per_second_with_1_mol_per_L_of_etchant": {"ωB97M-V": 6.1, "PBE0-D3(BJ)": 5.8, "r²SCAN-D4": 6.5, "LC-ωPBE-D3(BJ)": 5.6, "CCSD(T)": 5.5, "ωB97M-V in C-PCM": 5.7}}], "no_reactants'_complex": "By ωB97M-V at 25 °C, the lowest that was found lies above both the separate reactants and a saddle or held point that leads on from it, so it's left out, and the path starts from the separate reactants.", "other_minima": [{"point": "intermediate 2", "what": "an adduct", "molecules": "Si₂H₇OBr + HF₂⁻ + 2 H₂O", "free_energy_at_25_C_kJ_per_mol": {"ωB97M-V": 12.9, "PBE0-D3(BJ)": 10.7, "r²SCAN-D4": 6.7, "LC-ωPBE-D3(BJ)": 18.0, "CCSD(T)": 24.9, "ωB97M-V in C-PCM": -5.3}, "energy_without_thermal_terms_by_ωB97M-V_kJ_per_mol": -57.7, "centre": "Si2", "centre's_charge": 0.71, "centre's_neighbours": [{"atoms": "Si2–Br3", "group": "Br, which leaves", "length_ang": 2.809, "bond_order": 0.34, "charge": -0.72, "hydrogen_bonds_accepted": 0}, {"atoms": "Si2–Si1", "group": "SiH₃", "length_ang": 2.338, "bond_order": 0.98, "charge": 0.37, "angle_from_the_leaving_atom": 82}, {"atoms": "Si2–O6", "group": "OH₂", "length_ang": 1.827, "bond_order": 0.47, "charge": -0.74, "hydrogen_bonds_accepted": 0, "angle_from_the_leaving_atom": 176}, {"atoms": "Si2–H12", "group": "H", "length_ang": 1.473, "bond_order": 0.94, "charge": -0.14, "angle_from_the_leaving_atom": 83}, {"atoms": "Si2–H13", "group": "H", "length_ang": 1.473, "bond_order": 0.94, "charge": -0.14, "angle_from_the_leaving_atom": 83}]}], "ways_into_side_wells": [{"from": "the reactants' complex", "to": "intermediate 2", "point": "held point 2", "what": "No lower saddle was found for this part, in which Si2–O7 forms. In its place this is the structure relaxed with Si2–O7 held apart, from which DFT falls to the bonded side when it's let go.", "force_left_on_that_bond_eV_per_ang": 0.07, "free_energy_at_25_C_kJ_per_mol": {"ωB97M-V": 35.8, "PBE0-D3(BJ)": 37.2, "r²SCAN-D4": 35.2, "LC-ωPBE-D3(BJ)": 37.4, "CCSD(T)": 39.4, "ωB97M-V in C-PCM": 38.9}, "energy_without_thermal_terms_by_ωB97M-V_kJ_per_mol": -21.3, "centre": "Si2", "centre's_charge": 0.53, "centre's_neighbours": [{"atoms": "Si2–Br3", "group": "Br, which leaves", "length_ang": 2.294, "bond_order": 0.87, "charge": -0.34, "hydrogen_bonds_accepted": 0}, {"atoms": "Si2–Si1", "group": "SiH₃", "length_ang": 2.345, "bond_order": 0.99, "charge": 0.4, "angle_from_the_leaving_atom": 105}, {"atoms": "Si2–O7", "group": "OH₂", "length_ang": 3.368, "bond_order": 0, "charge": -0.83, "hydrogen_bonds_accepted": 0, "angle_from_the_leaving_atom": 173}, {"atoms": "Si2–H12", "group": "H", "length_ang": 1.48, "bond_order": 0.93, "charge": -0.13, "angle_from_the_leaving_atom": 105}, {"atoms": "Si2–H13", "group": "H", "length_ang": 1.477, "bond_order": 0.94, "charge": -0.12, "angle_from_the_leaving_atom": 105}]}], "net_reaction": {"about": "That bond's reaction with the neutral reagent, between separate molecules in the continuum with no explicit water, each at 1 mol/L but for water, which is pure. Against eight measured equilibria, ωB97M-V's net reactions are 28 kJ/mol (109%) too favourable for the four in which HF replaces a borate's OH, and 6 (47%) off on average for the rest. Against the NBS tables (Wagman et al., J. Phys. Chem. Ref. Data 11, Suppl. 2, 1982), ωB97M-V in SMD hydrates a lone HF 14 kJ/mol (43%) too weakly, and a water 4 kJ/mol (16%) too strongly, which by itself makes the side with HF too high.", "smiles": "F + [SiH3][SiH2]Br >> Br + F[SiH2][SiH3]", "free_energy_at_25_C_kJ_per_mol": {"ωB97M-V": -20.3, "PBE0-D3(BJ)": -10.6, "r²SCAN-D4": -21.5, "LC-ωPBE-D3(BJ)": -16.7, "CCSD(T)": -17.6, "ωB97M-V in C-PCM": -24.1}, "energy_without_thermal_terms_by_ωB97M-V_kJ_per_mol": -14.0}, "starts_in_the_search": 9789, "doubts": ["Some of these results are doubtful; see the notes after them."], "series": ["Si–Br, with H or SiH₃ on the centre, in which what changes is the number of SiH₃ groups on the centre", "SiH₂(SiH₃)–Br with each etchant"], "structures_ang": {"the separate cluster": ["Si 1.222 0.117 -0.001", "Si -1.102 -0.090 0.229", "Br -1.976 -0.314 -1.864", "H 1.846 0.265 1.340", "H 1.752 -1.099 -0.667", "H 1.522 1.313 -0.827", "H -1.748 1.109 0.814", "H -1.514 -1.301 0.976"], "held point 1": ["Si -1.320 -2.329 -0.686", "Si -1.786 -0.213 0.210", "Br -3.996 -0.292 0.815", "F 2.005 -1.028 1.084", "F 1.327 0.387 -0.622", "O 0.383 0.010 -3.085", "O 1.532 1.026 2.981", "O 0.840 2.616 0.739", "H 0.121 -2.502 -0.986", "H -2.117 -2.501 -1.927", "H -1.744 -3.349 0.308", "H -1.055 0.103 1.455", "H -1.695 0.903 -0.754", "H 1.700 -0.414 0.296", "H -0.489 0.431 -3.087", "H 0.724 0.149 -2.170", "H 1.736 0.224 2.463", "H 1.282 1.676 2.289", "H 1.522 3.266 0.517", "H 1.029 1.837 0.158"], "intermediate 1": ["Si -0.614 1.884 0.602", "Si -1.926 0.090 -0.134", "Br -1.720 1.691 -2.630", "F 1.801 -2.150 1.005", "F -2.061 -0.859 1.272", "O 2.412 -0.372 -1.024", "O 0.790 -0.445 -3.308", "O 0.172 -1.529 2.695", "H -1.352 3.167 0.492", "H -0.264 1.694 2.042", "H 0.662 1.981 -0.150", "H -1.307 -0.895 -1.039", "H -3.355 0.355 -0.390", "H -0.678 -1.304 2.257", "H 2.160 -0.976 -0.295", "H 2.321 0.517 -0.648", "H 1.334 -0.434 -2.489", "H 0.056 0.179 -3.123", "H 1.125 -1.875 1.708", "H 0.443 -0.719 3.157"], "saddle 1": ["Si -0.376 1.690 0.382", "Si -1.545 -0.277 -0.159", "Br -1.606 2.613 -3.070", "F 1.794 -1.733 1.292", "F -2.212 -0.739 1.296", "O 2.233 -0.453 -1.180", "O 0.076 -0.224 -3.004", "O -0.029 -1.627 2.931", "H -1.331 2.806 0.590", "H 0.289 1.412 1.688", "H 0.664 2.067 -0.598", "H -0.704 -1.433 -0.529", "H -2.694 -0.136 -1.076", "H -0.885 -1.377 2.534", "H 2.022 -0.858 -0.316", "H 2.618 0.408 -0.959", "H 0.817 -0.205 -2.362", "H -0.322 0.675 -3.005", "H 1.040 -1.668 1.948", "H 0.151 -0.941 3.596"], "the products' complex": ["Si -2.074 1.177 2.155", "Si -1.945 0.392 -0.052", "Br 0.587 2.350 0.189", "F -3.255 -0.616 -0.234", "F 0.503 -3.502 -1.305", "O 2.027 -1.628 -1.107", "O 1.212 0.561 -2.540", "O 1.855 -0.471 1.362", "H -3.255 0.550 2.820", "H -0.872 0.805 2.940", "H -2.266 2.648 2.203", "H -2.160 1.402 -1.109", "H -0.801 -0.495 -0.342", "H 0.365 0.388 -2.981", "H 1.129 -2.706 -1.218", "H 2.003 -1.257 -0.187", "H 0.984 1.156 -1.789", "H 1.735 -0.876 -1.683", "H 1.512 0.416 1.103", "H 2.714 -0.294 1.774"], "intermediate 2": ["Si -0.794 0.745 -1.980", "Si -1.800 1.338 0.046", "Br -3.639 2.588 -1.671", "F 1.614 1.499 1.347", "F 3.102 0.134 0.236", "O -0.669 0.565 1.255", "O 1.948 -2.290 -0.125", "O -0.474 -1.976 1.027", "H -1.715 -0.080 -2.802", "H 0.439 -0.060 -1.741", "H -0.398 1.952 -2.747", "H -2.987 0.592 0.496", "H -1.613 2.704 0.565", "H 2.423 0.771 0.747", "H 0.285 0.954 1.317", "H -0.587 -0.460 1.212", "H 2.513 -2.951 0.303", "H 2.413 -1.432 0.003", "H -0.485 -2.442 1.878", "H 0.425 -2.152 0.635"], "held point 2": ["Si -0.010 0.009 2.306", "Si -1.295 -1.709 1.358", "Br -3.181 -1.842 2.659", "F -0.136 0.352 -4.226", "F 0.187 0.345 -1.895", "O -1.660 1.603 -0.411", "O 1.299 -1.823 -0.786", "O 2.146 1.982 -1.046", "H 1.060 0.471 1.389", "H -0.895 1.143 2.666", "H 0.611 -0.528 3.545", "H -0.670 -3.047 1.464", "H -1.787 -1.472 -0.014", "H 0.004 0.349 -3.225", "H -0.983 1.129 -0.948", "H -1.174 2.329 0.006", "H 0.890 -1.022 -1.189", "H 1.986 -1.476 -0.198", "H 1.432 1.382 -1.365", "H 2.177 1.825 -0.091"]}, "notes_on_the_results": {"doubts": ["The highest point of the climb is held point 1, and no saddle, so the barrier is only a rough one."]}, "run_times": ["search by a learned potential (OrbMol-v2) plus a model of solvation, 3 runs (12 to 20 atoms): 138 to 774 s each on 16 vCPUs (AMD EPYC).", "convergence of saddles, with the descents to their ends, by B3LYP-D4 in C-PCM water, in PySCF, 4 runs (20 atoms): 193 to 604 s each on 8 vCPUs (AMD EPYC).", "relaxation of the lowest candidates by B3LYP-D4 in C-PCM water, in PySCF, 4 runs (20 atoms): 211 to 356 s each on 8 vCPUs (AMD EPYC).", "vibrations by B3LYP-D4 in C-PCM water, in PySCF, 7 runs (20 atoms): 328 to 523 s each on 16 vCPUs (AMD EPYC, Intel Xeon).", "def2-TZVPD single points in PySCF, in four functionals in SMD water, and in ωB97M-V also in C-PCM and a vacuum, 15 runs (2 to 20 atoms): 11 to 703 s each on 4 vCPUs (AMD EPYC, Intel Xeon).", "search by a learned potential (OrbMol-v2) plus a model of solvation, 4 runs (2 to 8 atoms): 11 to 25 s each on 4 vCPUs (AMD EPYC, Intel Xeon).", "relaxation of the lowest candidates by B3LYP-D4 in C-PCM water, in PySCF, 8 runs (2 to 12 atoms): 12 to 130 s each on 4 vCPUs (AMD EPYC, Intel Xeon).", "vibrations by B3LYP-D4 in C-PCM water, in PySCF, 7 runs (2 to 12 atoms): 7 to 189 s each on 4 vCPUs (AMD EPYC, Intel Xeon)."]}